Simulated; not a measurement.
{"step": "SiH2(CH3)2* → SiH2CH3* + CH3*", "face": "W(110)", "about": "Part of a network of reactions for the thermal atomic layer deposition of W on itself. The slab was cut from the crystal at rev-vdW-DF2's lattice (a = 3.172 Å), and is 6.7 Å thick, with its lowest 50% of atoms held. In rev-vdW-DF2's tests of this slab with Cl, CO and an adatom, a finer k-mesh than the energies' moved an energy of adsorption by up to 0.04 eV (2.1%), a wider cell (where the site was the same) by 0.010 eV (0.5%), and more held layers by 0.02 eV (0.8%), where the percentages are of those energies' mean size.", "method": "Plane-wave PAW DFT in our DFT code. rev-vdW-DF2 made the structures and vibrations, from starts that learned potentials proposed, and r²SCAN+rVV10, optB88-vdW and RPBE are single points on those structures. optB88-vdW is close kin to rev-vdW-DF2, so their agreement shows little, and RPBE has no dispersion, so it binds large fragments too weakly. A star marks what is adsorbed. Each fragment is alone in its cell on a clean face, where a film that grows is crowded and rough. Energies are electronic, with no zero-point energy unless they say so. The slab is W64, with its lowest 32 atoms held, in a cell of 1.14 nm² by 25 Å, with a dipole correction. Its k-mesh is 3×3 for structures and 3×3 for energies, which are extrapolated from a Gaussian smearing of 0.2 eV. Each energy had a search for lower electronic states. rev-vdW-DF2's also tested for a magnet, and the other methods have spin only where it found one. Wavenumbers are with the slab held still, so by the reduced mass the stretch of a bond to one of its atoms is too low, by up to about half where that atom is much the lighter. Reactants and products are each at their lowest found, and apart, from runs that aren't among those timed here. For a metal complex that any cycle doses, a whole silane, H2, O2, O3 and N2O, that is only among the forms in which it lands from the gas. Free molecules and solids were relaxed in rev-vdW-DF2 too, in cells and meshes of their own, and each method has one cutoff for them and the slab. Atoms count as bonded within 1.22 times the sum of their covalent radii plus 0.1 Å, and hollows of different stacking aren't told apart.", "search": "The learned potential PET-MAD began 18 scans and 40 guesses with the bonds half made, and refined the lowest, which it also tried at 24 other places. Another learned potential climbed from 32 copies of the lowest tops. DFT tried 1 of the lowest paths, and a lower one may exist. Moves between sites and conformers are taken to be faster than the step. One calculator jumped between all these structures, which is the likely cause of any warning on its trajectory's energy.", "known_errors": ["Against 15 barriers of small molecules on Ru, Rh, Ir and NiAl, derived from measurements (three are those of functionals that match molecular beams, one of them RPBE), the mean absolute error was 0.41 eV (46% of the mean size) in rev-vdW-DF2, 0.50 (55%) in r²SCAN+rVV10, 0.35 (39%) in optB88-vdW and 0.16 (18%) in RPBE. On average rev-vdW-DF2 put the 7 from the gas 0.56 eV (77%) too low, the 5 splittings on the surface 0.29 eV (31%) too low and the 3 recombinations 0.28 eV (22%) too high. In rev-vdW-DF2, 29 differences between them of over 0.2 eV (0.87 on average) were 58% off, and 86% had the right sign. So rev-vdW-DF2 missed our pass mark (0.2 eV and 25%, with differences under 50% off and 85% right in sign). RPBE met it. Trends between faces are barely tested. No measured case had a halogen, a precursor or a large ligand, or was on Mo or a silicide.", "A random 162 steps were searched again on PET-MAD alone, about three times as hard and from another seed. In rev-vdW-DF2 its top was over 0.1 eV lower (about 14% of a typical barrier) in 24, and that much higher in 11. Only 10 of the lower ones were converged saddles that lead to the products, and those were at most 0.5 eV lower.", "As a test of the program alone, VASP made r²SCAN+rVV10 single points on the same structures for 1099 steps of smaller fragments without spin. Its barriers differed from our DFT code's by a mean 0.004 eV (0.6% of their mean size), and by at most 0.03."], "outcome": "The top is a saddle that was converged on DFT's forces, with a negative curvature along its mode. DFT relaxations from its two sides gave the structures before and after it. Those could stop at 0.05 eV/Å, so either may be a shelf and no true minimum.", "top_above_the_reactants_eV": {"rev-vdW-DF2": 0.43, "r²SCAN+rVV10": 0.44, "optB88-vdW": 0.47, "RPBE": 0.46, "range": "0.04 eV, 9% of their mean size (0.04 eV without RPBE)"}, "top_above_the_free_molecule_eV": {"rev-vdW-DF2": -1.88, "r²SCAN+rVV10": -2.3, "optB88-vdW": -1.68, "RPBE": -0.93, "range": "1.37 eV, 81% of their mean size (0.62 eV without RPBE)", "signs": "agree"}, "reaction_energy_eV": {"rev-vdW-DF2": -0.63, "r²SCAN+rVV10": -0.76, "optB88-vdW": -0.52, "RPBE": -0.55, "range": "0.24 eV, 39% of their mean size (0.24 eV without RPBE)", "signs": "agree"}, "rates": {"about": "By transition-state theory, at kT/h over the highest in free energy of the top and the two sides, with no tunnelling, diffusion or count of equivalent paths. Where two fragments meet, a constant is per site, and is to be multiplied by both coverages. The adsorbate's atoms vibrate harmonically on a rigid slab, with imaginary modes and those under 50 cm⁻¹ raised to that, which understates the entropy of what is loosely bound.", "°C": [200, 300, 400], "forward": {"rev-vdW-DF2_zero_point_change_to_the_top_eV": -0.04, "rev-vdW-DF2_prefactor_over_the_top_at_300_°C_per_s": "6.1e+12", "log10_rate_constant_per_s": {"rev-vdW-DF2": [8.6, 9.4, 9.9], "r²SCAN+rVV10": [8.5, 9.3, 9.9], "optB88-vdW": [8.2, 9.1, 9.7], "RPBE": [8.3, 9.1, 9.7], "range": [0.4, 0.3, 0.2], "range_without_RPBE": [0.4, 0.3, 0.2]}}, "backward": {"rev-vdW-DF2_zero_point_change_to_the_top_eV": 0.02, "rev-vdW-DF2_prefactor_over_the_top_at_300_°C_per_s": "2.1e+13", "log10_rate_constant_per_s": {"rev-vdW-DF2": [1.7, 3.8, 5.2], "r²SCAN+rVV10": [0.3, 2.6, 4.2], "optB88-vdW": [2.5, 4.4, 5.8], "RPBE": [2.3, 4.3, 5.7], "range": [2.2, 1.8, 1.6], "range_without_RPBE": [2.2, 1.8, 1.6]}}, "from_the_gas": {"about": "Of an ideal gas that is trapped at every collision, and then either leaves or takes this step, on 15 sites a nm².", "collisions_per_site_and_s_at_10_Pa": [10000.0, 9500.0, 8700.0], "log10_chance_per_collision": {"rev-vdW-DF2": [0.0, 0.0, 0.0], "r²SCAN+rVV10": [0.0, 0.0, 0.0], "optB88-vdW": [0.0, 0.0, 0.0], "RPBE": [0.0, 0.0, 0.0], "range": [0.0, 0.0, 0.0], "range_without_RPBE": [0.0, 0.0, 0.0]}}}, "in_rev-vdW-DF2": {"apart": {"SiH2(CH3)2*": "Si to 3 W; H to 1 W (×2)", "CH3*": "C to 3 W", "SiH2CH3*": "Si to 3 W; H to 1 W (×2)"}, "along_the_path": {"before": {"eV_against_the_top_on_the_structures_mesh": -0.44, "parting_Si5–C8_Å": 1.92, "bonded": "Si to 3 W; H to 1 W (×2)"}, "top": {"eV_against_the_top_on_the_structures_mesh": 0.0, "parting_Si5–C8_Å": 2.42, "bonded": "Si to 4 W; H to 1 W (×2); C to 1 W"}, "after": {"eV_against_the_top_on_the_structures_mesh": -0.73, "parting_Si5–C8_Å": 3.48, "bonded": "Si to 4 W; H to 1 W (×3); C to 2 W"}}, "at_the_top": {"bonds_to_the_slab_Å": {"Si5–W(s)": [2.49, 2.49, 2.74, 3.08], "H6–W(s)": [1.81], "H7–W(s)": [1.81], "C8–W(s)": [2.35]}, "own_bonds_Å": {"C1–Si5": 1.88, "Si5–H6": 1.78, "Si5–H7": 1.77, "Si5–C8": 2.42}, "bader_charge_e": -0.71, "bader_charges_e": {"C1": -0.7, "Si5": 1.3, "C8": -0.47}, "work_function_eV": {"clean": 5.02, "with_it": 4.45}, "d_band_centre_of_the_bonded_atoms_when_clean_eV": 0.0, "largest_move_of_a_slab_atom_Å": 0.16, "wavenumbers_cm-1": "270i 92 93 124 132 195 225 262 294 346 349 386 468 683 708 766 776 866 963 1157 1233 1377 1386 1398 1405 1663 1673 2888 2944 2945 2999 3024 3041", "structure_Å": "C1 0.00 0.00 3.73; H2 -0.21 -0.95 4.25; H3 0.82 0.52 4.24; H4 -0.90 0.63 3.79; Si5 0.39 -0.28 1.92; H6 1.40 1.18 1.83; H7 -0.65 -1.71 1.83; C8 2.31 -1.63 2.49; H9 2.63 -0.76 3.07; H10 3.20 -2.27 2.43; H11 1.58 -2.22 3.08; W(s) -1.60 1.13 0.03; W(s) -0.70 -1.50 0.04; W(s) 1.18 1.16 0.04; W(s) 2.10 -1.49 0.16"}}, "doubts": ["Some of these results are doubtful; see the notes after them."], "notes_on_the_results": {"doubts": ["On PET-MAD the molecule broke as it landed in 34 of 112 tries, so it probably also has a faster way to split than this one."]}, "run_times": ["a search for a fragment's poses with the learned potential PET-MAD (75 atoms): 676 s on 16 vCPUs (AMD EPYC).", "a search for a step's saddles with the learned potential PET-MAD (75 atoms): 1,126 s on 16 vCPUs (Intel Xeon).", "rev-vdW-DF2 search for a saddle and its ends in our DFT code, with the learned potential PET-MAD choosing the steps (75 atoms): 1,069 s on 16 vCPUs (AMD EPYC).", "rev-vdW-DF2 relaxation of a slab in our DFT code (64 atoms): 78 s on 16 vCPUs (Intel Xeon).", "rev-vdW-DF2 single point on a slab in our DFT code, with a search for lower electronic states, 3 runs (64 to 75 atoms): 122 to 587 s each on 16 vCPUs (AMD EPYC, Intel Xeon).", "r²SCAN+rVV10 single point on a slab in our DFT code, with a search for lower electronic states, 2 runs (64 to 75 atoms): 151 to 234 s each on 16 vCPUs (AMD EPYC).", "optB88-vdW single point on a slab in our DFT code, with a search for lower electronic states, 2 runs (64 to 75 atoms): 45 to 84 s each on 16 vCPUs (AMD EPYC).", "RPBE single point on a slab in our DFT code, with a search for lower electronic states, 2 runs (64 to 75 atoms): 29 to 61 s each on 16 vCPUs (AMD EPYC).", "searches for saddles and their ends with a learned potential, and not DFT (75 atoms): 21 s on one shared H100.", "rev-vdW-DF2 force constants of an adsorbate by finite differences in our DFT code, 2 runs (75 atoms): 1,539 to 2,096 s each on 16 vCPUs (AMD EPYC, Intel Xeon)."]}